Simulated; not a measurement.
{"formula": "Eu2PdH4", "space_group": "Pnma", "property": "lattice thermal conductivity", "of": {"temperature_K": 300}, "method": {"name": "the phonons' Boltzmann equation with three-phonon, four-phonon and isotope scattering but none by spins, and wave-like tunnelling between branches, on forces from r²SCAN", "program": "The DFT code, phono3py 4.13 and FourPhonon 1.3, with our own scripts for the force constants", "known_error": "In our tests near 300 K, some in PBEsol, crystals that were too anharmonic for this method or had imaginary modes came out at 0.3 to 4 times the measured value."}, "notes": ["The forces are those of the ferromagnetic state that was calculated, at 0 K. Heat that the spins carry is left out, and so is their scattering of phonons. That scattering would lower the lattice's part, above all where the spins are disordered. In our test at 300 K, MnF₂, MnO and MnTe, and NiO and Fe₂O₃ with a U, came out at 0.7 to 1.4 times their measured conductivities, but Cr₂O₃ at 3.4 times.", "An element's sites are numbered in the order in which the structure lists them.", "Wavevectors q are in the reciprocal axes of the conventional cell.", "The remaining notes are on the crystal's structure and ground state.", "r²SCAN can make the volume of a compound of divalent Eu 5% too small.", "r²SCAN puts europium's filled 4f states too high, so the real gap may be much wider than r²SCAN's.", "r²SCAN can choose the wrong magnetic order, or give one to a crystal that really has none."], "caution": "Some of these results are doubtful; see the notes after them.", "structure": {"cell": {"a": 7.444, "b": 5.382, "c": 9.489}, "sites": [["Eu", "4c", 0.0093, 0.25, 0.1692], ["Eu", "4c", 0.3505, 0.25, 0.9092], ["Pd", "4c", 0.2612, 0.25, 0.5853], ["H", "4c", 0.173, 0.25, 0.4071], ["H", "4c", 0.4989, 0.25, 0.6024], ["H", "8d", 0.1758, 0.5257, 0.6571]], "relaxed_in": "r²SCAN", "starting_structure": "a measured one, of the deuterated compound, from the Crystallography Open Database"}, "values": {"conductivity_W_per_m_K": null}, "ground_state": {"method": "r²SCAN", "program": "dft", "energy_above_hull_meV_per_atom": 26, "magnetic_order": "ferromagnetic"}, "notes_on_the_results": {"notes": ["The conductivity isn't settled, since the calculation gives its phonons a mean width of 16.5% of their frequencies, counting none as over 100%, which is too wide for the method, whose limit is 8%. That width may be the method's error, since the crystal has stiff bonds, with phonons up to 1467 cm⁻¹, and where such bonds swing, as in a molecular ion, this method can overstate four-phonon scattering. Without four-phonon scattering, whose calculated rates are unsure once they are so high, the mean width would be 7.2%. The fitted force constants give no imaginary phonon.", "The solution itself came to 1.38 W/(m K), as a mean over directions. That and the figures below may be far off, and count as no values. In our tests, crystals that were too anharmonic mostly came out at 0.4 to 0.9 times their measured conductivities, but CuI at 4 times. The force constants were fitted to the forces in 50 randomly displaced supercells, with Born charges found by perturbation theory with PBEsol+U, on the crystal as relaxed in that, with a U of 8.8 eV on Eu.", "By direction, the solution came to 1.35 W/(m K) along a, 1.38 along b and 1.41 along c.", "The heat capacity is 2.06 MJ/(m³ K). In displacements as large as classical thermal motion's, the cubic forces are 30% of the harmonic ones. The strongest bonds set that figure, which says little of a loosely held atom. Over all the modes, most of which carry little heat, the phonons' widths are on average 16.5% of their frequencies, and would be 7.2% without four-phonon scattering. Four-phonon collisions make 26% of the scattering of those that carry the heat.", "Half of the heat is carried by phonons below 34 cm⁻¹, and nine tenths below 84, in a spectrum that reaches 1467 and whose widest gap runs from 616 to 1194. Half is carried by free paths of over 21 nm, in modes that hold 0.62% of the heat capacity. Half is carried by phonons that are faster than 1.8 km/s, and half by those that live longer than 9.6 ps. These medians follow whichever modes still carry the heat, so more scattering can raise them.", "By frequency, 19% of the heat is carried below 20 cm⁻¹, and from there, in steps of 10 cm⁻¹, the shares are 20, 23, 12, 6, 3, 5, 4 and 3%, with 5% above 100. By branch, counted from the lowest at each wavevector, the first 6 carry 24, 22, 25, 3, 5 and 1%, and the other 78 together 20%.", "These are the 8 modes with the largest shares of the heat on this mesh of 225 wavevectors, each with its number of equivalent wavevectors, its frequency, speed and lifetime, and their joint share: branch 3 at q = (0, 0, 1/5), ×2, 25 cm⁻¹, 3.5 km/s, 23 ps, 3.9%; branch 3 at q = (1/5, 0, 1/5), ×4, 38 cm⁻¹, 3.1 km/s, 12 ps, 3.4%; branch 2 at q = (0, 1/9, 0), ×2, 14 cm⁻¹, 2.0 km/s, 63 ps, 3.3%; branch 3 at q = (0, 1/9, 1/5), ×4, 34 cm⁻¹, 3.3 km/s, 12 ps, 3.3%; branch 3 at q = (1/5, 0, 0), ×2, 33 cm⁻¹, 3.5 km/s, 14 ps, 3.3%; branch 3 at q = (1/5, 1/9, 1/5), ×8, 45 cm⁻¹, 3.0 km/s, 7.0 ps, 3.0%; branch 3 at q = (1/5, 1/9, 0), ×4, 40 cm⁻¹, 3.3 km/s, 9.6 ps, 3.0%; branch 1 at q = (0, 1/9, 0), ×2, 13 cm⁻¹, 1.9 km/s, 58 ps, 2.8%. The modes nearest Γ also stand for the longer waves that the mesh misses, so their shares, and those of the lowest frequencies, depend on the mesh. The four-phonon rates are sampled at random, so the lifetime and share of a mode that is scattered mostly that way can be far off.", "It would be 36% higher without four-phonon scattering, 1% higher with one isotope of each element, and the same by relaxation times, which treat every collision as resisting the flow. Tunnelling between modes gives 16% of it, or 0.22 W/(m K), which is left out of the shares of the heat above. Our own correction for the longest sound waves, which phono3py's mesh samples poorly, gives 16% of the conductivity. In grains of 100 nm, whose walls scatter every phonon, it is 1.09 W/(m K), or 79% as much. That includes 0.22 W/(m K) of tunnelling, which was calculated again with the walls' scattering added to the modes' widths. Of the heat in those grains, tunnelling aside, half is carried below 39 cm⁻¹ and nine tenths below 89, and the lowest three branches carry 63%. Tunnelling isn't calculated again for the mean values without four-phonon scattering and with one isotope of each element, but is held at 0.22 W/(m K).", "By the fitted force constants, the lowest optical mode at Γ is 47 cm⁻¹, moving the atoms mostly along a, with 73% of its kinetic energy on Eu (58% on Eu2 and 15% on Eu1) and 26% on Pd; and the lowest mode of the waves that double the cell, at q = (0, 0, 1/2), is 29 cm⁻¹, moving the atoms mostly along a, with 74% of its kinetic energy on Eu (42% on Eu2 and 31% on Eu1) and 25% on Pd. Under 40 cm⁻¹ the fit can be off by tens of cm⁻¹, and can hide a weak instability. A mode can be low because its atoms are heavy, so these shares needn't show which atom is held most loosely.", "At 300 K its phonons are strongly damped. Heat then also shifts their frequencies, which is left out, and can change the value by a third or more. The widths and the four-phonon share may be too high, and the conductivity too low, since the crystal has stiff bonds, with phonons up to 1467 cm⁻¹, and where such bonds swing, as in a molecular ion, this method can overstate four-phonon scattering. Hydrogen's zero-point motion is large, and its effect on the force constants is left out. In our test, r²SCAN gave LiH 1.5 times its measured conductivity, and NaH 3 times a pressed pellet's.", "A separate calculation of its harmonic spectrum, by frozen waves, found no imaginary mode at its own wavevectors."]}, "run_times": {"this_property": ["Drawing of randomly displaced supercells: 3 s on 4 vCPUs (AMD EPYC).", "r²SCAN single point, 54 runs (spin-polarised): from 28 s (84 atoms, 6 k-points) to 2.7 min (140 atoms, 9 k-points) on 16 vCPUs, summing to 64 min.", "PBEsol+U single point (28 atoms, 45 k-points, spin-polarised): 26 s on 4 vCPUs (AMD EPYC).", "PBEsol+U single point (28 atoms, 108 k-points, spin-polarised): 16 s on 16 vCPUs (AMD EPYC).", "PBEsol+U relaxation (28 atoms, 45 k-points, spin-polarised, 5 steps): 14 s on 16 vCPUs (AMD EPYC).", "PBEsol+U single point with band energies, 2 runs (28 atoms, 108 k-points, spin-polarised): 22 s (bands at 18 k-points) and 44 s (bands at 56 k-points) on 16 vCPUs (AMD EPYC).", "PBEsol+U DFPT permittivity and Born charges with their ground state (28 atoms, 72 k-points, further k-points of its own for the field's response, spin-polarised): 2.1 min on 16 vCPUs (AMD EPYC).", "phono3py and FourPhonon, phonon Boltzmann transport with three-phonon scattering and randomly sampled four-phonon processes, after a fit of force constants to given forces (28 atoms, 225 three-phonon q-points): 5.0 min on 16 vCPUs (AMD EPYC).", "Together these used 19 vCPU-hours."]}}